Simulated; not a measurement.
{"formula": "Sr3SnS4", "space_group": "Pmm2", "property": "infrared spectrum", "method": {"name": "r²SCAN+rVV10, from the harmonic vibrations at Γ and the Born charges, with the response to a field in r²SCAN", "program": "dft", "known_error": "In our tests of r²SCAN on 200 measured infrared and Raman lines of 41 crystals, half of the frequencies were within 1.6% and nine in ten within 7%, soft ones worst, but no intensity was compared with a measurement."}, "notes": ["By symmetry, the optical modes are 2A2, seen in Raman spectra alone; and 7A1 + 5B1 + 7B2, seen in both Raman and infrared spectra.", "Only a few kinds of bond are examined in naming a mode's motion, so it may also stretch others.", "The lines are at their harmonic, transverse frequencies. Stability away from Γ wasn't calculated. Intensities are areas, averaged over directions and for a mole of the formula as it's written. A relative one has the largest as 100, and is null where symmetry forbids the line. Brackets give the direction of the field that is absorbed. Only the main shares of the kinetic energy are given.", "The values leave out spin–orbit coupling."], "caution": "Some of these results are doubtful; see the notes after them.", "values": {"infrared_active_lines": 19, "strongest_line_cm-1": 89, "its_intensity_km_per_mol": 798, "total_intensity_km_per_mol": 3765, "highest_polar_longitudinal_frequency_cm-1": 286, "lines": [{"frequency_cm-1": 51, "symmetry": "A1 (∥ c)", "relative_intensity": 2, "raman_active": true, "kinetic_energy": "Sn 47%, S 27%, Sr 26%"}, {"frequency_cm-1": 52, "symmetry": "B1 (∥ a)", "relative_intensity": 3, "raman_active": true, "kinetic_energy": "Sn 45%, S 29%, Sr 26%"}, {"frequency_cm-1": 55, "symmetry": "B2 (∥ b)", "relative_intensity": 0, "raman_active": true, "kinetic_energy": "Sr 76%, S 24%"}, {"frequency_cm-1": 57, "symmetry": "A2", "relative_intensity": null, "raman_active": true, "kinetic_energy": "Sr 77%, S 23%"}, {"frequency_cm-1": 76, "symmetry": "B2 (∥ b)", "relative_intensity": 41, "raman_active": true, "kinetic_energy": "Sn 67%, S 25%", "motion": "stretches Sn–S"}, {"frequency_cm-1": 78, "symmetry": "B1 (∥ a)", "relative_intensity": 1, "raman_active": true, "kinetic_energy": "Sr 76%, S 22%"}, {"frequency_cm-1": 80, "symmetry": "A1 (∥ c)", "relative_intensity": 0, "raman_active": true, "kinetic_energy": "Sr 78%, S 21%"}, {"frequency_cm-1": 89, "symmetry": "B1 (∥ a)", "relative_intensity": 100, "raman_active": true, "kinetic_energy": "S 70%, Sn 29%", "motion": "stretches Sn–S"}, {"frequency_cm-1": 126, "symmetry": "B2 (∥ b)", "relative_intensity": 5, "raman_active": true, "kinetic_energy": "Sr 84%, S 15%"}, {"frequency_cm-1": 131, "symmetry": "A1 (∥ c)", "relative_intensity": 0, "raman_active": true, "kinetic_energy": "Sr 88%"}, {"frequency_cm-1": 156, "symmetry": "B2 (∥ b)", "relative_intensity": 88, "raman_active": true, "kinetic_energy": "S 54%, Sr 43%"}, {"frequency_cm-1": 159, "symmetry": "A1 (∥ c)", "relative_intensity": 33, "raman_active": true, "kinetic_energy": "S 71%, Sn 27%", "motion": "stretches Sn–S"}, {"frequency_cm-1": 200, "symmetry": "B1 (∥ a)", "relative_intensity": 78, "raman_active": true, "kinetic_energy": "S 75%, Sr 25%"}, {"frequency_cm-1": 201, "symmetry": "A1 (∥ c)", "relative_intensity": 85, "raman_active": true, "kinetic_energy": "S 75%, Sr 25%"}, {"frequency_cm-1": 203, "symmetry": "B2 (∥ b)", "relative_intensity": 2, "raman_active": true, "kinetic_energy": "S 77%, Sr 23%"}, {"frequency_cm-1": 204, "symmetry": "A2", "relative_intensity": null, "raman_active": true, "kinetic_energy": "S 77%, Sr 23%"}, {"frequency_cm-1": 207, "symmetry": "B1 (∥ a)", "relative_intensity": 6, "raman_active": true, "kinetic_energy": "S 80%, Sr 20%"}, {"frequency_cm-1": 209, "symmetry": "A1 (∥ c)", "relative_intensity": 6, "raman_active": true, "kinetic_energy": "S 80%, Sr 20%"}, {"frequency_cm-1": 220, "symmetry": "B2 (∥ b)", "relative_intensity": 18, "raman_active": true, "kinetic_energy": "S 91%"}, {"frequency_cm-1": 240, "symmetry": "A1 (∥ c)", "relative_intensity": 0, "raman_active": true, "kinetic_energy": "S 89%", "motion": "stretches Sn–S"}, {"frequency_cm-1": 256, "symmetry": "B2 (∥ b)", "relative_intensity": 3, "raman_active": true, "kinetic_energy": "S 90%"}]}, "structure": {"cell": {"a": 4.207, "b": 11.939, "c": 4.259}, "sites": [["Sr", "1a", 0, 0, 0], ["Sr", "2h", 0.5, 0.2536, 0.4984], ["Sn", "1b", 0, 0.5, 0.0011], ["S", "1c", 0.5, 0, 0.4997], ["S", "1d", 0.5, 0.5, 0.4058], ["S", "2g", 0, 0.252, 0.0009]], "relaxed_in": "r²SCAN+rVV10", "starting_structure": "a calculated one from the Open Quantum Materials Database"}, "ground_state": {"method": "r²SCAN+rVV10", "program": "dft", "energy_above_hull_meV_per_atom": 28, "magnetic_order": "none"}, "notes_on_the_results": {"notes": ["The second strongest line, at 156 cm⁻¹, is 88% as strong as the strongest, so a small error could make them change places.", "The Born charges, as means over directions and each element's atoms, are 2.40 for Sr, 3.50 for Sn and −2.68 for S. A line's dipole needn't follow from the mean Born charges, since their principal values run from 2.65 to 4.46 for Sn and from −4.82 to −1.56 for S.", "The remaining notes are on the crystal's structure and ground state.", "At its size, the gap in r²SCAN+rVV10 is typically 20 to 40% too narrow, by our tests, and can be under half the real one."]}, "run_times": {"this_property": ["r²SCAN+rVV10 finite-difference Γ-point phonons with their ground state (8 atoms, 120 k-points): 53 s on 16 vCPUs (Intel Xeon).", "r²SCAN DFPT permittivity and Born charges with their ground state (8 atoms, 120 k-points, 200-point k-mesh for the density and further k-points of its own for the field's response): 62 s on 16 vCPUs (Intel Xeon).", "Together these used 31 vCPU-minutes."]}}